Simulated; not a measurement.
{"reaction": "Ag(EtCp) → Ag + EtCp", "what": "Loss of EtCp from (ethylcyclopentadienyl)silver as a radical, in the gas", "ligands": {"EtCp": "ethylcyclopentadienyl"}, "about": "Each species is calculated as one uncharged molecule in vacuum, in its lowest form found, whatever its form in a real solid, liquid or vapour. Molecules are chosen to fill series, and some have never been made.", "series": ["Loss of EtCp from M(EtCp) as a radical, in the gas", "Loss of X from AgX as a radical, in the gas"], "method": {"program": "The DFT code, in Gaussian basis sets, with all electrons and scalar relativity (X2C).", "structures": "Shapes, conformers and spins were searched with the learned potential OrbMol-v2. The lowest few of each spin were then relaxed in PBE0-D3(BJ), which also gave the harmonic vibrations. That used x2c-TZVPPall on C and H, and the energies' basis on other atoms.", "energies": "Single points on those structures, each with a search for lower electronic states, in x2c-TZVPPall (quadruple zeta from K on) with added diffuse functions, and with no counterpoise correction. Open shells are unrestricted, and so is a singlet where that lowers it. Each species has the spin that is lowest in ωB97M-V, which is the main method. ωB97M(2) is a double hybrid. Its second-order term can fail badly for a partly filled d shell, above all in the first row.", "CCSD(T)": "On restricted Hartree–Fock orbitals, in x2c-TZVPPall, plus MP2's change on going to x2c-QZVPPall with added diffuse functions. Hf to Hg instead have cc-pwCVTZ-PP and cc-pwCVQZ-PP, with core potentials. The valence is correlated, with any shells just under it, and the rest is frozen. It isn't extrapolated to a complete basis.", "thermal_terms": "An ideal gas at 1 bar, of rigid rotors with PBE0-D3(BJ)'s unscaled harmonic vibrations. The entropy of modes under about 100 cm⁻¹ is damped by Grimme's formula. Only one conformer counts, so entropies and free energies of floppy molecules are rough. All the methods share these terms, and the spin–orbit shift.", "charges_and_bond_orders": "Intrinsic charges and spin populations come from the DFT code's own form of intrinsic atomic orbitals, and bond orders are Wiberg–Mayer indices in similar orbitals.", "spin_orbit_coupling": "Its shift is that of self-consistent two-component PBE0, in a triple-zeta basis with spin–orbit core potentials on heavy atoms. A light degenerate radical has its first-order lowering instead, and a free F, Cl or Br atom has its hydride's shift plus that lowering (an atom's from the DFT code's built-in PBE atom)."}, "check_against_measurements": "This reaction counts as unchecked, as the check had too few cases like it. On 30 measured transition metals' bond enthalpies (nearly all to F, Cl or methyl, and none of them to Zr or Hf), ωB97M-V is off by a mean of 18 kJ/mol (4.8%), and passes the marks that were set beforehand.", "check_of_the_search": "Of 139 random reactions that were searched again, with 2.5 times the effort and other random starts, 0 of 263 species and 2 of 32 saddles came out over 4 kJ/mol lower. The largest fall in a barrier was 41 kJ/mol (13%). The reaction enthalpies moved by a mean of 0.1 kJ/mol (0.04%). That leaves out 1 whose repeat hadn't ended.", "products_less_reactants": {"enthalpy_at_298_K_kJ_per_mol": {"ωB97M-V": 139.4, "PBE0-D3(BJ)": 132.0, "r²SCAN-D4": 136.0, "ωB97M(2)": 143.2, "CCSD(T)": 147.5}, "agreement": "The 5 values agree on its sign. They span 16 kJ/mol, or 11% of ωB97M-V's.", "its_parts_kJ_per_mol": {"ωB97M-V electronic energy": 143.4, "spin–orbit shift": 0.6, "PBE0-D3(BJ) zero-point energy": -6.4, "heating to 298 K": 1.7}, "PBE0-D3(BJ)_entropy_at_298_K_J_per_mol_K": 121, "ωB97M-V_Gibbs_energy_at_1_bar_kJ_per_mol": {"298 K": 103, "500 K": 77, "700 K": 50}, "D3(BJ)_dispersion's_part_of_PBE0's_value_kJ_per_mol": 9.8}, "the_broken_bond_in_PBE0-D3(BJ)": {"ligand": "EtCp", "binds": "by 1 of its 5 possible donor atoms", "distances_Å": {"Ag–C": [2.157, 2.747, 2.804, 3.463, 3.501]}, "sum_of_those_bonds'_orders": 0.89, "relaxed_force_constant_N_per_m": 125, "ligand's_intrinsic_charge_e": -0.48, "ligand's_Bader_charge_e": -0.34, "electronic_energy_to_part_the_unrelaxed_fragments_kJ_per_mol": 164, "their_relaxation_afterwards_kJ_per_mol": {"the rest": 0, "the ligand": -29}}, "ceilings_on_the_rate": {"method": "A rough ceiling, as no path was searched: the equilibrium constant, times the rate at which the two products would rejoin if every collision of hard spheres 5 Å across did so, and at most kT/h. A barrier to rejoining, a change of spin or the need to line up makes the real rate lower, perhaps by powers of ten. It's the forward rate alone, in the high-pressure limit, so a small molecule at a reactor's pressure can be far slower, and a surface far faster. The rates aren't checked against measurements, and an error of 10 kJ/mol changes one 8-fold at 300 °C. The methods share their entropies, whose error can be tenfold too, and isn't in the spread.", "200 °C": {"log10_of_the_rate_per_s": {"ωB97M-V": 0.8, "PBE0-D3(BJ)": 1.7, "r²SCAN-D4": 1.2, "ωB97M(2)": 0.4, "CCSD(T)": -0.1}, "spread_across_methods_in_powers_of_ten": 1.7, "in_ωB97M-V": {"set_by": "the products' parting", "ΔH_kJ_per_mol": 140, "log10_of_the_prefactor_of_exp(−ΔH/RT)_per_s": 16.3}}, "300 °C": {"log10_of_the_rate_per_s": {"ωB97M-V": 3.6, "PBE0-D3(BJ)": 4.2, "r²SCAN-D4": 3.9, "ωB97M(2)": 3.2, "CCSD(T)": 2.8}, "spread_across_methods_in_powers_of_ten": 1.4, "in_ωB97M-V": {"set_by": "the products' parting", "ΔH_kJ_per_mol": 140, "log10_of_the_prefactor_of_exp(−ΔH/RT)_per_s": 16.3}}, "400 °C": {"log10_of_the_rate_per_s": {"ωB97M-V": 5.5, "PBE0-D3(BJ)": 6.0, "r²SCAN-D4": 5.7, "ωB97M(2)": 5.2, "CCSD(T)": 4.8}, "spread_across_methods_in_powers_of_ten": 1.2, "in_ωB97M-V": {"set_by": "the products' parting", "ΔH_kJ_per_mol": 139, "log10_of_the_prefactor_of_exp(−ΔH/RT)_per_s": 16.3}}}, "species": [{"species": "Ag(EtCp)", "name": "(ethylcyclopentadienyl)silver", "formula": "C7H9Ag", "spin": "singlet", "spins_tried": ["singlet", "triplet"], "starts_relaxed": {"by the learned potential": 38, "by DFT, until clearly higher": 6}, "in_PBE0-D3(BJ)": {"bonds_to_the_centre": [{"ligand": "EtCp", "count": 1, "binds": "by 1 of its 5 possible donor atoms", "distances_Å": {"Ag–C": [2.157, 2.747, 2.804, 3.463, 3.501]}, "sum_of_those_bonds'_orders": 0.89, "relaxed_force_constant_N_per_m": 125, "ligand's_intrinsic_charge_e": -0.48}], "centre's_charge_e": {"intrinsic": 0.48, "Bader": 0.34}, "dipole_moment_D": 3.46, "highest_filled_level_eV": -5.57, "orbital_gap_eV": 3.09, "zero_point_energy_kJ_per_mol": 363.2, "entropy_at_298_K_J_per_mol_K": 397, "strongest_harmonic_infrared_bands_[cm⁻¹,km/mol]": [[808, 42], [820, 50], [1424, 47], [3045, 46], [3122, 75]], "atoms_Å": "Ag 0.000 0.000 0.000; C -1.201 3.249 0.001; C -2.310 2.562 0.597; C -3.749 2.866 0.340; C -4.147 4.276 0.763; C -1.813 1.589 1.432; C -0.364 1.623 1.373; C -0.028 2.707 0.461; H -1.284 4.059 -0.711; H -3.970 2.741 -0.727; H -4.368 2.136 0.868; H -3.553 5.026 0.237; H -5.200 4.472 0.550; H -3.981 4.418 1.833; H -2.394 0.936 2.067; H 0.264 1.355 2.218; H 0.974 3.049 0.248"}}, {"species": "Ag", "name": "silver atom", "formula": "Ag", "spin": "doublet", "⟨S²⟩_in_ωB97M-V": 0.75, "in_PBE0-D3(BJ)": {"centre's_intrinsic_spin_population": 1.0, "dipole_moment_D": 0.0, "highest_filled_level_eV": -5.29, "orbital_gap_eV": 2.48, "zero_point_energy_kJ_per_mol": 0.0, "entropy_at_298_K_J_per_mol_K": 173, "atoms_Å": "Ag 0.000 0.000 0.000"}}, {"species": "EtCp", "name": "ethylcyclopentadienyl radical", "formula": "C7H9", "smiles": "CCC1=CC=C[CH]1", "spin": "doublet", "⟨S²⟩_in_ωB97M-V": 0.765}], "run_times": ["search over shapes, conformers and spins, with the learned potential OrbMol-v2, 2 runs (16 to 17 atoms): 31 to 50 s each on 4 vCPUs (AMD EPYC, Intel Xeon).", "PBE0-D3(BJ) relaxations and vibrations, in the DFT code, 2 runs (16 to 17 atoms): 40 to 665 s each on 8 vCPUs (AMD EPYC).", "single points in four functionals, with PBE0's charges and bond orders, in the DFT code, 2 runs (16 to 17 atoms): 56 to 361 s each on 8 vCPUs (AMD EPYC).", "PBE0-D3(BJ) relaxations and vibrations, in the DFT code (1 atoms): 11 s on 4 vCPUs (AMD EPYC).", "single points in four functionals, with PBE0's charges and bond orders, in the DFT code (1 atoms): 19 s on 4 vCPUs (AMD EPYC).", "PBE0 single points without and with spin–orbit coupling, in the DFT code (17 atoms): 25 s on 8 vCPUs (AMD EPYC).", "CCSD(T) in a triple-zeta basis, and MP2 in a quadruple-zeta one, in the DFT code, 2 runs (16 to 17 atoms): 399 to 794 s each on 16 vCPUs (AMD EPYC, Intel Xeon).", "PBE0 single points without and with spin–orbit coupling, in the DFT code, 2 runs (1 to 16 atoms): 4 to 65 s each on 4 vCPUs (AMD EPYC).", "CCSD(T) in a triple-zeta basis, and MP2 in a quadruple-zeta one, in the DFT code (1 atoms): 6 s on 4 vCPUs (AMD EPYC).", "PBE0-D3(BJ) single points of the two unrelaxed fragments, in the DFT code (16 atoms): 10 s on 4 vCPUs (AMD EPYC)."]}